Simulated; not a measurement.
{"title": "The residual resistivity of Ta (bcc) with H between the sites, 3.0 for each 100 of all its sites", "composition, at.%": {"Ta": 97.1, "H": 2.9}, "the perfect crystal": "Ta (bcc), Im-3m (229)", "series": ["The residual resistivity of Ta (bcc) with H between the sites", "The residual resistivity of Ta (bcc) with defects, about 3 for each 100 of all the crystal's sites", "The residual resistivity of conductors with H between the sites, about 3 for each 100 of all the crystal's sites"], "method": "The Kubo–Greenwood formula, summed by our own script on the levels and velocities of plane-wave PAW DFT in VASP 6.6.1, in r²SCAN, PBEsol and LDA, all on structures that PBEsol relaxed at 400 eV on 2×2×2 k-points. Each method has one self-consistent run on each cell, on 8 other inequivalent k-points, at 400 eV, with a Gaussian smearing of 0.1 eV and the PBE PAW datasets H and Ta. The runs have no spin, and no moments were tried. A periodic cell conducts perfectly by itself, so each one's conductivity, as a mean over directions, was summed with an added scattering rate η of 0.1 to 0.5 eV (a Lorentzian's half width), and fitted to 1/(ρ + aη) + cη. The result is the cells' mean ρ, and the extrapolation is our own. The atoms are at rest, so it leaves out phonons, as well as grain boundaries, surfaces, spin–orbit coupling and localisation beyond the cell.", "structures found by": "Three supercells of different shapes each had 200 Ta sites. In each, 6 H atoms were put at random, but at least 2.1 Å apart, on images of one place. That place is the lowest that the learned potential PET-MAD found for a lone one, by relaxing it from 3 holes and points between neighbours. Each cell was shaken and relaxed on PET-MAD, and PBEsol then relaxed its atoms and its cell. The disorder is frozen in, and wasn't annealed. We didn't calculate whether the crystal would hold so much, or would hold it in this form, so a real film may instead have other defects, clusters or a second phase.", "our tests": "We compared about 680 of our results with about 3 defects for each 100 sites, in PBEsol, with the dilute limit by another method and program, which they needn't match exactly. In hosts with ample carriers, about 530 defects with no spin gave a median of 0.99 times that limit, with four fifths between 0.78 and 1.22 times, and all between 0.3 and 2.5. Another 70 weak scatterers, whose limit is under 5 µΩ·cm, gave 0.8 to 2.3 times, and 34 that were run with spin 0.2 to 1.9. In semimetals and other hosts with few carriers, 46 gave 0.1 to 3.3 times. That leaves out the cases that we call unresolved and ten whose guests lay in another place, and no larger amount was compared. The functionals share these errors, so their spread is no bound on them.", "lab check": "This method narrowly passed its lab check on crystals. r²SCAN (or PBEsol, for three with moments) was off by a factor of 1.32 on average, where our limit for passing is 1.35, against the measured residual resistivities of 21 crystals with 2 to 26% of vacancies or solutes. It gave 0.6 to 1.3 times the measured value, but 3.5 times for one nitride whose perfect crystal is unstable. It put in the right order all ten pairs that differ only in amount, and whose measured values differ by over 20%. None had interstitials or exchanged atoms, and none was of NiAl, TiN, Ru, Mo, Rh or Ir.", "results": {"r²SCAN": {"the residual resistivity, in µΩ·cm": 2.3, "the same from each cell alone, µΩ·cm": [2.2, 2.5, 2.1], "the same from η of 0.2 to 0.6 eV, µΩ·cm": 2.4, "the same for the perfect crystal, which should give zero, µΩ·cm": 0.0, "states at the Fermi level, per eV and atom": 1.2, "the perfect crystal's states there": 1.2}, "PBEsol": {"the residual resistivity, in µΩ·cm": 2.3, "the same from each cell alone, µΩ·cm": [2.2, 2.6, 2.0], "the same from η of 0.2 to 0.6 eV, µΩ·cm": 2.4, "the same for the perfect crystal, which should give zero, µΩ·cm": 0.0, "states at the Fermi level, per eV and atom": 1.2, "the perfect crystal's states there": 1.3}, "LDA": {"the residual resistivity, in µΩ·cm": 2.2, "the same from each cell alone, µΩ·cm": [2.2, 2.6, 2.0], "the same from η of 0.2 to 0.6 eV, µΩ·cm": 2.4, "the same for the perfect crystal, which should give zero, µΩ·cm": 0.0, "states at the Fermi level, per eV and atom": 1.2, "the perfect crystal's states there": 1.3}}, "the methods' range, as % of their mean": 4, "the resistivity over the number of defects for each 100 of all the sites, µΩ·cm": {"r²SCAN": 0.77, "PBEsol": 0.77, "LDA": 0.73}, "each element's rough share of the states at the Fermi level within the atoms' spheres, in r²SCAN, %": {"Ta": 100, "H": 0}, "the relaxed cells, in PBEsol": {"density, g/cm³": 17.1, "the perfect crystal's density, g/cm³": 17.1, "swelling over the perfect crystal with as many sites, % by volume (unsure by 0.5 points or more)": 0.5, "a guest's mean number of host atoms within 1.25 times its distance from the second nearest": {"Ta": 4.0}, "the largest principal strain of any cell against the perfect crystal, at equal volumes, % (unsure by up to 2 points)": 0.3, "rms move of the atoms from their sites, Å": 0.03, "shortest and typical distance from an atom of the first element to the nearest of the second, Å": {"H–H": [2.57, 4.31], "H–Ta": [1.9, 1.9], "Ta–Ta": [2.76, 2.82]}}, "the first cell": {"vectors, Å": [[-3.276, -6.557, -13.112], [3.269, -13.116, 6.559], [-14.749, -1.648, 4.923]], "atoms, Å": [["H", -9.84, -8.2, 5.72], ["H", -8.2, -13.12, -7.38], ["H", -6.56, -4.11, -4.91], ["H", -12.27, -11.48, 3.29], ["H", -13.12, -18.05, -0.82], ["H", -6.56, -11.48, 4.11], ["Ta", -9.82, -19.69, -3.28], ["Ta", -8.19, -18.04, -4.91], ["Ta", -6.54, -16.4, -6.54], ["Ta", -6.56, -19.67, -3.27], ["Ta", -4.92, -18.03, -4.91], ["Ta", -3.28, -16.4, -6.56], ["Ta", -1.66, -14.75, -8.2], ["Ta", -1.65, -18.04, -4.91], ["Ta", -14.76, -14.76, -4.89], ["Ta", -13.12, -13.06, -6.51], ["Ta", -14.82, -18.04, -1.67], ["Ta", -13.11, -16.39, -3.28], ["Ta", -11.48, -14.76, -4.88], ["Ta", -9.89, -13.12, -6.51], ["Ta", -8.19, -11.41, -8.23], ["Ta", -6.55, -9.82, -9.84], ["Ta", -4.92, -8.2, -11.47], ["Ta", -13.12, -19.74, 0.05], ["Ta", -11.41, -18.04, -1.67], ["Ta", -9.82, -16.4, -3.28], ["Ta", -8.2, -14.76, -4.89], ["Ta", -6.49, -13.11, -6.52], ["Ta", -4.91, -11.48, -8.19], ["Ta", -3.28, -9.84, -9.83], ["Ta", -8.2, -18.04, -1.64], ["Ta", -6.56, -16.4, -3.27], ["Ta", -4.91, -14.76, -4.9], ["Ta", -3.28, -13.11, -6.55], ["Ta", -1.64, -11.48, -8.18], ["Ta", -4.92, -18.04, -1.64], ["Ta", -3.28, -16.4, -3.28], ["Ta", -1.65, -14.76, -4.91], ["Ta", -0.01, -16.4, -3.26], ["Ta", -16.39, -9.85, -6.54], ["Ta", -14.75, -8.21, -8.18], ["Ta", -14.76, -11.47, -4.9], ["Ta", -13.11, -9.84, -6.55], ["Ta", -11.47, -8.21, -8.19], ["Ta", -14.75, -14.75, -1.62], ["Ta", -13.12, -13.12, -3.26], ["Ta", -11.48, -11.47, -4.89], ["Ta", -9.83, -9.84, -6.55], ["Ta", -8.19, -8.2, -8.2], ["Ta", -6.55, -6.55, -9.83], ["Ta", -13.11, -16.34, 0.04], ["Ta", -11.47, -14.76, -1.63], ["Ta", -9.84, -13.12, -3.27], ["Ta", -8.2, -11.47, -4.9], ["Ta", -6.56, -9.83, -6.56], ["Ta", -4.92, -8.2, -8.19], ["Ta", -3.28, -6.57, -9.82], ["Ta", -11.47, -18.04, 1.66], ["Ta", -9.84, -16.4, 0.01], ["Ta", -8.19, -14.76, -1.63], ["Ta", -6.55, -13.12, -3.27], ["Ta", -4.91, -11.47, -4.9], ["Ta", -3.28, -9.84, -6.55], ["Ta", -1.64, -8.2, -8.18], ["Ta", -8.21, -18.05, 1.65], ["Ta", -6.57, -16.41, 0.0], ["Ta", -4.93, -14.75, -1.65], ["Ta", -3.28, -13.11, -3.28], ["Ta", -1.64, -11.47, -4.92], ["Ta", -3.29, -16.36, -0.06], ["Ta", -1.65, -14.75, -1.65], ["Ta", -0.01, -13.12, -3.27], ["Ta", 0.0, -16.4, 0.01], ["Ta", -14.75, -8.22, -4.9], ["Ta", -13.11, -6.57, -6.55], ["Ta", -14.75, -11.48, -1.63], ["Ta", -13.11, -9.84, -3.27], ["Ta", -11.48, -8.2, -4.92], ["Ta", -9.84, -6.58, -6.56], ["Ta", -13.11, -13.12, 0.01], ["Ta", -11.47, -11.48, -1.64], ["Ta", -9.83, -9.84, -3.27], ["Ta", -8.2, -8.2, -4.91], ["Ta", -6.55, -6.58, -6.56], ["Ta", -4.92, -4.92, -8.2], ["Ta", -13.12, -16.41, 3.29], ["Ta", -11.47, -14.75, 1.66], ["Ta", -9.83, -13.12, -0.01], ["Ta", -8.19, -11.48, -1.64], ["Ta", -6.56, -9.84, -3.27], ["Ta", -4.92, -8.2, -4.91], ["Ta", -3.26, -6.57, -6.56], ["Ta", -9.84, -16.41, 3.29], ["Ta", -8.2, -14.78, 1.63], ["Ta", -6.56, -13.12, 0.0], ["Ta", -4.92, -11.48, -1.64], ["Ta", -3.28, -9.84, -3.28], ["Ta", -1.64, -8.2, -4.92], ["Ta", -6.57, -16.4, 3.28], ["Ta", -4.93, -14.75, 1.63], ["Ta", -3.28, -13.11, 0.0], ["Ta", -1.64, -11.48, -1.64], ["Ta", -0.02, -9.83, -3.29], ["Ta", -1.64, -14.74, 1.64], ["Ta", -0.01, -13.13, 0.01], ["Ta", 1.63, -14.76, 1.64], ["Ta", -16.38, -6.57, -3.27], ["Ta", -14.75, -8.2, -1.63], ["Ta", -13.11, -6.56, -3.27], ["Ta", -13.11, -9.84, 0.0], ["Ta", -11.47, -8.2, -1.63], ["Ta", -9.85, -6.57, -3.27], ["Ta", -8.26, -4.96, -4.91], ["Ta", -13.15, -13.17, 3.3], ["Ta", -11.43, -11.48, 1.58], ["Ta", -9.82, -9.84, -0.01], ["Ta", -8.19, -8.2, -1.64], ["Ta", -6.56, -6.58, -3.27], ["Ta", -4.85, -4.96, -4.92], ["Ta", -11.48, -14.77, 4.92], ["Ta", -9.82, -13.13, 3.28], ["Ta", -8.21, -11.48, 1.62], ["Ta", -6.56, -9.83, 0.0], ["Ta", -4.92, -8.2, -1.64], ["Ta", -3.27, -6.57, -3.27], ["Ta", -1.64, -4.92, -4.92], ["Ta", -9.84, -16.4, 6.56], ["Ta", -8.2, -14.77, 4.92], ["Ta", -6.57, -13.18, 3.24], ["Ta", -4.92, -11.48, 1.62], ["Ta", -3.28, -9.84, 0.0], ["Ta", -1.65, -8.19, -1.64], ["Ta", -4.93, -14.75, 4.93], ["Ta", -3.28, -13.12, 3.28], ["Ta", -1.64, -11.47, 1.64], ["Ta", -0.02, -9.84, 0.01], ["Ta", -1.64, -14.75, 4.93], ["Ta", 0.0, -13.12, 3.28], ["Ta", 1.63, -11.48, 1.65], ["Ta", -14.75, -4.92, -1.63], ["Ta", -14.76, -8.19, 1.64], ["Ta", -13.11, -6.56, 0.0], ["Ta", -11.48, -4.92, -1.64], ["Ta", -13.16, -9.79, 3.28], ["Ta", -11.48, -8.2, 1.64], ["Ta", -9.84, -6.56, 0.0], ["Ta", -8.19, -4.92, -1.64], ["Ta", -6.55, -3.24, -3.21], ["Ta", -11.44, -11.48, 5.0], ["Ta", -9.82, -9.84, 3.27], ["Ta", -8.2, -8.18, 1.63], ["Ta", -6.56, -6.55, -0.01], ["Ta", -4.92, -4.92, -1.64], ["Ta", -3.27, -3.28, -3.28], ["Ta", -11.48, -14.77, 8.2], ["Ta", -9.84, -13.14, 6.59], ["Ta", -8.26, -11.48, 4.97], ["Ta", -6.55, -9.8, 3.23], ["Ta", -4.91, -8.19, 1.62], ["Ta", -3.28, -6.55, 0.0], ["Ta", -1.65, -4.91, -1.64], ["Ta", -8.2, -14.77, 8.2], ["Ta", -6.56, -13.13, 6.58], ["Ta", -4.85, -11.49, 4.96], ["Ta", -3.27, -9.85, 3.27], ["Ta", -1.64, -8.2, 1.64], ["Ta", -0.02, -6.54, 0.0], ["Ta", -3.27, -13.12, 6.57], ["Ta", -1.64, -11.48, 4.93], ["Ta", -0.01, -9.83, 3.28], ["Ta", 0.0, -13.12, 6.56], ["Ta", 1.61, -11.48, 4.91], ["Ta", -14.75, -4.92, 1.64], ["Ta", -13.13, -6.55, 3.27], ["Ta", -11.47, -4.92, 1.64], ["Ta", -9.84, -3.28, 0.0], ["Ta", -13.13, -9.84, 6.57], ["Ta", -11.55, -8.2, 4.88], ["Ta", -9.84, -6.55, 3.26], ["Ta", -8.2, -4.92, 1.64], ["Ta", -6.56, -3.27, 0.0], ["Ta", -11.49, -11.5, 8.22], ["Ta", -9.84, -9.89, 6.62], ["Ta", -8.13, -8.2, 4.88], ["Ta", -6.55, -6.55, 3.25], ["Ta", -4.92, -4.91, 1.64], ["Ta", -3.28, -3.28, 0.0], ["Ta", -1.64, -1.64, -1.64], ["Ta", -9.84, -13.14, 9.83], ["Ta", -8.19, -11.5, 8.22], ["Ta", -6.55, -9.84, 6.58], ["Ta", -4.91, -8.26, 4.88], ["Ta", -3.27, -6.56, 3.26], ["Ta", -1.64, -4.92, 1.64], ["Ta", 0.0, -3.28, 0.0], ["Ta", -1.64, -8.2, 4.92], ["Ta", -0.01, -6.56, 3.28], ["Ta", -13.11, -3.29, 3.29], ["Ta", -13.12, -6.56, 6.56], ["Ta", -11.48, -4.92, 4.93], ["Ta", -9.84, -3.29, 3.29], ["Ta", -8.2, -1.65, 1.64], ["Ta", -8.2, -4.92, 4.92], ["Ta", -6.56, -3.27, 3.27], ["Ta", -4.92, -1.64, 1.64], ["Ta", -3.28, -6.57, -13.1]]}, "run_times": ["relaxations with the learned potential PET-MAD, and not DFT, 5 runs (55 to 206 atoms): 25 to 104 s each on 4 vCPUs (AMD EPYC).", "PBEsol relaxation, in VASP, 8 runs (200 to 206 atoms): 259 to 3,197 s each on 32 vCPUs (AMD EPYC).", "r²SCAN single point with optical matrix elements, in VASP, 6 runs (200 to 206 atoms): 1,731 to 3,719 s each on 32 vCPUs (AMD EPYC, Intel Xeon).", "PBEsol single point with optical matrix elements, in VASP, 6 runs (200 to 206 atoms): 925 to 2,114 s each on 32 vCPUs (AMD EPYC, Intel Xeon).", "LDA single point with optical matrix elements, in VASP, 6 runs (200 to 206 atoms): 1,363 to 2,532 s each on 32 vCPUs (AMD EPYC, Intel Xeon)."]}